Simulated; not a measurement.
{"formula": "BaGaSnH", "space_group": "P3m1", "property": "electric field gradients and quadrupole couplings", "method": {"name": "r²SCAN", "program": "dft", "known_error": "In our tests on 74 crystals, 83 quadrupole couplings of various elements lay typically 10% from the measured ones, and within 25% four times in five, though small ones can be far off."}, "notes": ["The gradients are for atoms at rest. Vzz is the tensor's principal value of largest size. A coupling is the size of eQVzz/h, for the isotope's tabulated quadrupole moment Q (Stone, IAEA, INDC(NDS)-0833, 2021).", "Spin–orbit coupling is left out, which can move the gradients at and beside Sn. In our tests it moved some heavy elements' by next to nothing, and Bi's in Bi₂Se₃ by over half.", "Our tests had no ²H.", "The remaining notes are on the crystal's structure and ground state.", "With spin–orbit coupling a gap in r²SCAN is usually too narrow, so it needn't be nearer the real one than the gap without."], "values": {"sites": {"Ba": {"Vzz_1e21_V_per_m2": 4.74, "asymmetry": 0.0, "isotope": "137Ba", "quadrupole_coupling_size_MHz": 27.1, "highest_NQR_line_MHz": 13.5}, "Ga": {"Vzz_1e21_V_per_m2": 2.51, "asymmetry": 0.0, "Vzz_axis": "along c (towards a neighbouring H)", "isotope": "69Ga", "quadrupole_coupling_size_MHz": 10.4, "highest_NQR_line_MHz": 5.18}, "Sn": {"Vzz_1e21_V_per_m2": -15.7, "asymmetry": 0.0}, "H": {"Vzz_1e21_V_per_m2": 0.45, "asymmetry": 0.0, "isotope": "2H", "quadrupole_coupling_size_MHz": 0.031, "highest_NQR_line_MHz": 0.024}}}, "structure": {"cell": {"a": 4.561, "c": 5.387}, "sites": [["Ba", "1a", 0, 0, 0], ["Ga", "1b", "1/3", "2/3", 0.4172], ["Sn", "1c", "2/3", "1/3", 0.5419], ["H", "1b", "1/3", "2/3", 0.0985]], "relaxed_in": "r²SCAN", "starting_structure": "a calculated one from the Materials Project"}, "ground_state": {"method": "r²SCAN", "program": "dft", "energy_above_hull_meV_per_atom": 0, "magnetic_order": "none"}, "notes_on_the_results": {"notes": ["By Löwdin's projections, Ga's p orbital along the axis of Vzz holds 0.63 electrons, and the two across it 0.76 each on average. These counts move charge from anions to cations, so they compare only between sites with like neighbours, and to about 0.03 electron. In our tests an imbalance of under 0.2 electron followed the gradient poorly.", "The remaining notes are on the crystal's structure and ground state.", "At its size, the gap in r²SCAN is typically 20 to 40% too narrow, by our tests, and can be under half the real one."]}, "run_times": {"this_property": ["r²SCAN single point with electric field gradients (4 atoms, 448 k-points): 6 s on 4 vCPUs (AMD EPYC).", "r²SCAN single point (4 atoms, 448 k-points): 6 s on 4 vCPUs (AMD EPYC).", "Together these used 48 vCPU-seconds."]}}